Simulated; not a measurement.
{"film": "amorphous Zr₂Al₂O₇", "guest": "Li", "charge": "+1", "method": "Plane-wave PAW DFT in our DFT code, at Γ, in fixed periodic cells with one added atom of the guest. Many starts were proposed by a learned potential, and r²SCAN found every structure here, with a cutoff of 330 eV, coarse grids and a held total spin. Energies are single points at those structures, with a free spin and the program's search for lower electronic states, in r²SCAN, r²SCAN+rVV10 and PBEsol at 570 eV, and in HSE06 and DD-PBE0 at 510 eV. (The cutoffs are smooth, and the program's warnings quote their upper ends, 10% higher.) Another method may prefer another site, spin or path than r²SCAN's. DD-PBE0 is PBE0 with 1/ε∞ of exact exchange, here 0.26. A full shell with a wide gap was tested for a magnetic state only in r²SCAN. There is no spin–orbit coupling, and no thermal or zero-point term. A cell's highest filled and lowest empty Kohn–Sham levels are given where they lie at the guest, shifted for its images, which can put them outside the gap.", "cells": "The film is modelled by 6 periodic cells, with no surface, which were chosen from 8 for a low energy and a wide gap. First the learned potential PET-MAD-S 1.6 quenched them from the melt at a median rate of about 60 K/ps, with springs to keep hot anions from pairing. r²SCAN, in an earlier build of our DFT code, then aged each by keeping whichever of over 100 local disturbances lowered it, and r²SCAN+rVV10 relaxed it to zero stress. This record uses 2 of them.", "check_against_measurements": "This film and charge haven't been checked. In the method's main check, which it missed, singly charged ions' barriers in SiO₂ and As₂Se₃ were about a quarter too low. Six looser comparisons were from 56% too low to 31% too high, and four disputed or doubtful measurements were missed by factors of 2 to 9.", "known_errors": "Cells' barriers scatter by a median 21% of their mean. A missed chain leaves a barrier too high, and a missed site too low. Searched twice as hard from another seed, 11 barriers under 2.8 eV moved by a mean of 7% (37% at worst). Higher ones are usually too high: 11 moved by a mean of 12% (39% at worst), mostly downwards. The RPA, at r²SCAN's structures, differed from 113 full shells' barriers by a mean of 4%, and VASP's r²SCAN from 14 barriers by 1%. In cells four times as large, 9 barriers at charge +1 moved by a mean of 1.4%, and 3 other saddles weren't found again. Real films have rarer and deeper traps, and other defects, than a few small cells do.", "film_alone": {"atoms_in_a_cell": {"Al": 20, "O": 70, "Zr": 20}, "density_g_per_cm3": 4.74, "r²SCAN_permittivity_at_Γ_as_a_median_of_three_cells": {"static": 15.85, "optical": 3.91}, "gap_at_Γ_eV": {"r²SCAN": 4.27, "r²SCAN+rVV10": 4.26, "PBEsol": 3.74, "HSE06": 5.4, "DD-PBE0": 6.26}}, "definitions": "A cell's barrier is the highest top on the lowest chain of hops found that takes the guest from its lowest site to a site at least 10 Å away, and counts from the lowest site. The search, in r²SCAN, pulled the guest from the low sites in many directions, ran elastic bands between some of them, converged the saddles that mattered, and relaxed to both sides of each. The other methods were run only at the first site and r²SCAN's one or two highest tops, so they can miss their own highest. It's that atom's own barrier, with no field and no other defect. The charge is the whole cell's, and the barrier has no correction for its images. The film's strain energy is that of its atoms as they stand, with the guest taken away, over the untouched film. Its lasting change compares the last site with the first, each emptied and relaxed. Two of the film's atoms count as bonded up to 0.33 Å over their covalent radii's sum, unless both are Si, Ge, B or P and they share two or more N, O or C neighbours. A bond is listed as broken or made only if their distance also changes by over 0.5 Å, and a metal's contacts with metals, Si or Ge aren't listed.", "this_charge's_mean_energy_over_the_stablest_at_mid-gap_eV": {"r²SCAN": 0.0, "HSE06": 0.0}, "mean_barrier_eV": {"r²SCAN": 2.0, "r²SCAN+rVV10": 2.0, "PBEsol": 1.9, "HSE06": 2.06, "DD-PBE0": 2.08}, "methods_spread_percent_of_r²SCAN's": 9, "methods_agree_on_the_cells'_order": true, "rates": {"about": "log₁₀ of the rate a second of such a move, from each method's mean barrier, with an assumed prefactor of 10¹³ a second, no field, and the film and the charge unchanged. An error of 0.2 eV is 1.5 powers of ten at 400 °C.", "100 °C": {"r²SCAN": -14.0, "r²SCAN+rVV10": -14.0, "PBEsol": -12.7, "HSE06": -14.8, "DD-PBE0": -15.1, "r²SCAN's_slowest_and_fastest_cells": [-18.5, -9.6]}, "400 °C": {"r²SCAN": -2.0, "r²SCAN+rVV10": -2.0, "PBEsol": -1.2, "HSE06": -2.4, "DD-PBE0": -2.6, "r²SCAN's_slowest_and_fastest_cells": [-4.5, 0.5]}}, "by_cell": {"cell 1": {"search": "254 pulls and 22 bands met 90 sites and 28 converged saddles, in 8,846 force calls, of which the last 4,021 gained little or nothing.", "barrier_eV": {"r²SCAN": 2.33, "r²SCAN+rVV10": 2.33, "PBEsol": 2.22, "HSE06": 2.48, "DD-PBE0": 2.5, "RPA on r²SCAN's orbitals, at Γ only, with a screening cutoff of 400 eV": 2.61}, "r²SCAN": {"lowest_site": {"film's_bonds_changed": {"broken": {"Zr–O": 3}, "made": {"Al–O": 1, "Zr–O": 2}}, "neighbours_Å": "O 1.92, O 1.95, O 2.02, O 2.07, O 2.22, Zr 2.68", "guest's_Bader_charge_e": 0.89, "cell's_moment_μB": 0, "film's_strain_energy_eV": 0.81, "atoms_within_3.6_Å_of_the_guest_xyz": "O -0.17 -0.30 1.89; O 1.52 -1.07 -0.58; O 0.11 0.89 -1.81; O -1.49 1.42 0.14; O 1.18 1.84 0.38; O -0.65 -1.60 -1.97; Zr 2.22 0.95 -1.17; Al -2.77 0.09 -0.07; O -2.34 -1.67 0.04; Zr -1.27 1.63 2.17; Zr -0.32 2.78 -1.17; Al -1.10 -0.03 -2.87; Al 1.23 -0.91 2.75; Zr -1.56 -1.93 1.95; O -2.66 -0.07 1.83; O -2.86 0.10 -1.92; Zr 1.30 -2.02 -2.48; O 2.47 0.37 2.44"}, "highest_top": {"distance_from_the_lowest_site_Å": 2.4, "film's_bonds_changed_since_then": {"broken": {"Al–O": 2, "Zr–O": 8}, "made": {"Al–O": 5, "Zr–O": 7}}, "neighbours_Å": "O 1.75, O 1.80, O 1.91, O 2.42, Zr 2.54", "guest's_Bader_charge_e": 0.87, "cell's_moment_μB": 0, "film's_strain_energy_eV": 2.4, "atoms_within_3.6_Å_of_the_guest_xyz": "O 1.02 0.21 -1.41; O 0.42 0.44 1.70; O -1.69 -0.69 -0.58; O 1.71 -1.68 0.35; Zr -1.93 -0.67 1.51; Zr -0.75 0.29 -2.46; O -0.19 2.41 -1.04; Zr 2.44 0.10 1.04; O -1.82 1.56 1.30; O -0.60 -2.46 1.49; O -0.22 -1.68 -2.60; Zr 1.76 -1.60 -2.04; Al -0.38 1.86 2.54; Al 1.10 -2.74 1.63; Al -1.16 3.23 0.20"}, "hops": [{"top_eV": 1.16, "neighbours_at_the_top_Å": "O 1.75, O 1.95, O 1.98, O 2.32, Zr 2.60", "next_site_eV": 0.21, "neighbours_there_Å": "O 1.86, O 1.95, O 1.98, O 2.12, O 2.20", "guest_moves_Å": 0.8, "film's_largest_move_Å": 0.9, "lesser_sites_passed": 2}, {"top_eV": 2.33, "neighbours_at_the_top_Å": "O 1.75, O 1.80, O 1.91, O 2.42, Zr 2.54", "next_site_eV": 0.16, "neighbours_there_Å": "O 1.83, O 1.93, O 2.02, O 2.06, O 2.25", "guest_moves_Å": 5.5, "film's_largest_move_Å": 0.7, "lesser_sites_passed": 4}, {"top_eV": 2.14, "neighbours_at_the_top_Å": "O 1.77, O 1.80, O 2.00, O 2.11, Al 2.14, O 2.41, Zr 2.60", "next_site_eV": 0.6, "neighbours_there_Å": "O 1.88, O 1.90, O 1.93, O 2.05, O 2.07", "guest_moves_Å": 4.1, "film's_largest_move_Å": 0.2}, {"top_eV": 1.98, "neighbours_at_the_top_Å": "O 1.76, O 1.78, O 2.02, Al 2.39", "next_site_eV": 0.64, "neighbours_there_Å": "O 1.87, O 2.02, O 2.04, O 2.08", "guest_moves_Å": 4.0, "film's_largest_move_Å": 0.2, "lesser_sites_passed": 2}, {"top_eV": 1.99, "neighbours_at_the_top_Å": "O 1.85, O 2.05, O 2.09, O 2.40, Zr 2.59, Zr 3.11", "next_site_eV": 0.71, "neighbours_there_Å": "O 1.84, O 1.85, O 1.91, O 1.98", "guest_moves_Å": 3.9, "film's_largest_move_Å": 0.7, "lesser_sites_passed": 1}, {"top_eV": 2.24, "neighbours_at_the_top_Å": "O 1.69, O 1.72, O 2.20, Zr 2.46", "next_site_eV": 1.34, "neighbours_there_Å": "O 1.86, O 1.88, O 1.98, O 2.09, O 2.18, Al 2.37, Zr 2.67", "guest_moves_Å": 7.5, "film's_largest_move_Å": 0.3, "lesser_sites_passed": 4}], "film's_bonds_changed_at_the_end": {"broken": {"Al–O": 1, "Zr–O": 2}, "made": {"Zr–O": 3}}, "lasting_change_in_the_film_eV": -0.07}}, "cell 2": {"search": "166 pulls and 14 bands met 55 sites and 15 converged saddles, in 4,994 force calls, of which the last 4,011 gained little or nothing.", "barrier_eV": {"r²SCAN": 1.67, "r²SCAN+rVV10": 1.68, "PBEsol": 1.59, "HSE06": 1.65, "DD-PBE0": 1.66}, "r²SCAN": {"lowest_site": {"film's_bonds_changed": {"broken": {"Al–O": 1}, "made": {"Al–O": 1}}, "neighbours_Å": "O 1.85, O 1.87, O 1.96, O 1.96", "guest's_Bader_charge_e": 0.89, "cell's_moment_μB": 0, "film's_strain_energy_eV": 0.66, "atoms_within_3.6_Å_of_the_guest_xyz": "O -0.45 1.33 1.21; O -0.21 -1.19 1.43; O -1.31 -0.79 -1.22; O 1.78 0.83 -0.02; O 1.24 -2.14 -0.97; O 0.82 -0.17 -2.55; Al -0.36 0.14 2.68; Al 1.01 2.32 1.03; Al 0.97 -2.40 0.87; Al -0.04 -1.77 -2.19; Al 2.28 0.35 -1.62; Al -2.75 -1.06 -0.22; O -2.20 1.79 -0.96; Zr -1.40 0.86 -2.56; O -3.09 0.07 1.03; O 0.06 2.25 -2.44; Zr -2.43 2.05 1.12; O 2.71 -1.95 0.87"}, "highest_top": {"distance_from_the_lowest_site_Å": 7.9, "film's_bonds_changed_since_then": "none", "neighbours_Å": "O 1.69, O 1.70, O 1.94, Al 2.29, O 2.40, O 2.53", "guest's_Bader_charge_e": 0.87, "cell's_moment_μB": 0, "film's_strain_energy_eV": 1.06, "atoms_within_3.6_Å_of_the_guest_xyz": "O -0.51 1.11 1.17; O 1.27 -1.03 0.46; O -0.33 -1.09 -1.57; Al -1.54 0.13 -1.69; Al 1.59 -1.00 -1.40; O -0.56 1.71 -1.59; O -1.40 -1.49 1.50; O -2.51 0.35 -0.23; Al -2.04 0.21 1.61; O 2.31 1.16 0.37; Zr 0.34 -2.59 1.32; Zr 1.25 1.84 2.01; O 1.80 0.41 -2.45; Zr -1.38 2.77 0.20; Al 3.02 -0.55 0.93; Al 0.94 1.98 -2.63"}, "hops": [{"top_eV": 1.47, "neighbours_at_the_top_Å": "O 1.87, O 1.89, O 1.91, O 2.15, Al 2.33, O 2.53", "next_site_eV": 0.4, "neighbours_there_Å": "O 1.92, O 2.01, O 2.04, O 2.08, O 2.22", "guest_moves_Å": 3.7, "film's_largest_move_Å": 0.7}, {"top_eV": 0.82, "neighbours_at_the_top_Å": "O 1.88, O 1.91, O 1.95, O 2.39", "next_site_eV": 0.62, "neighbours_there_Å": "O 1.85, O 1.85, O 1.93, O 2.13", "guest_moves_Å": 2.9, "film's_largest_move_Å": 0.6, "lesser_sites_passed": 1}, {"top_eV": 1.64, "neighbours_at_the_top_Å": "O 1.78, O 1.80, O 2.00, O 2.07, O 2.48, Zr 2.56", "next_site_eV": 1.37, "neighbours_there_Å": "O 1.74, O 1.81, O 1.86, O 1.87, Al 2.30, O 2.31", "guest_moves_Å": 2.2, "film's_largest_move_Å": 0.2}, {"top_eV": 1.67, "neighbours_at_the_top_Å": "O 1.69, O 1.70, O 1.94, Al 2.29, O 2.40, O 2.53", "next_site_eV": 1.05, "neighbours_there_Å": "O 1.93, O 1.94, O 1.98, O 2.32, O 2.49", "guest_moves_Å": 3.1, "film's_largest_move_Å": 0.8, "lesser_sites_passed": 2}, {"top_eV": 1.48, "neighbours_at_the_top_Å": "O 1.73, O 1.84, O 1.89", "next_site_eV": 0.24, "neighbours_there_Å": "O 1.74, O 1.86, O 1.91, O 2.04", "guest_moves_Å": 2.9, "film's_largest_move_Å": 1.2}], "film's_bonds_changed_at_the_end": {"broken": {"Al–O": 6, "Zr–O": 6}, "made": {"Al–O": 7, "Zr–O": 6}}, "lasting_change_in_the_film_eV": -0.12}}}, "run_times": ["further relaxations at one charge, in r²SCAN at the searches' cutoff, in our DFT code, 2 runs (111 atoms): 1,344 to 1,683 s each on 8 vCPUs (AMD EPYC, Intel Xeon).", "a stretch of the search for hops, in r²SCAN at the searches' cutoff, in our DFT code, 4 runs (111 atoms): 1,261 to 7,738 s each on 16 vCPUs (AMD EPYC, Intel Xeon).", "bands that could complete a lower chain, in r²SCAN at the searches' cutoff, in our DFT code, 2 runs (111 atoms): 40 to 47 s each on one H100.", "single points in r²SCAN, with the search for lower states, in our DFT code, 8 runs (110 to 111 atoms): 55 to 633 s each on 8 vCPUs (AMD EPYC, AMD EPYC 9755, Intel Xeon).", "single points in r²SCAN, then r²SCAN+rVV10, then PBEsol, with the search for lower states, in our DFT code, 6 runs (111 atoms): 101 to 270 s each on 8 vCPUs (AMD EPYC, AMD EPYC 9755, Intel Xeon).", "single points in HSE06, then DD-PBE0, with the search for lower states, in our DFT code, 3 runs (111 atoms): 158 to 433 s each on 16 vCPUs (AMD EPYC, Intel Xeon).", "relaxations of the film with the guest taken out, in r²SCAN at the searches' cutoff, in our DFT code, 2 runs (110 atoms): 151 to 176 s each on 4 vCPUs (Intel Xeon).", "single point with r²SCAN, then the RPA, in our DFT code, 3 runs (111 atoms): 31 to 32 s each on one H100.", "single points in HSE06, then DD-PBE0, with the search for lower states, in our DFT code, 3 runs (111 atoms): 16 to 21 s each on one H100."]}